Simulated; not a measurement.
{"film": "amorphous In–Zn oxide (In:Zn = 1:2)", "defect": "a doubly ionised oxygen vacancy", "series": "Oxygen vacancies in whole cells of amorphous In–Ga–Zn oxides, from film to film", "method": "Plane-wave PAW DFT in our DFT code, at the one k-point (¼, ¼, ¼) and at the film's own fixed lattice. r²SCAN found the structures, with the middle of a smooth cutoff at 330 eV in the searches and then at 540 eV. HSE06, DD-PBE0 and HISS are single points at those structures, at 510 eV. DD-PBE0 has 1/ε∞ = 0.249 of exact exchange, by the film's calculated ε∞, and HISS is a double range-separated hybrid. An even number of electrons was relaxed without spin, and then tested for a lower magnetic state in r²SCAN, but not in the hybrids. \"HSE06, relaxed\" has each structure converged again in HSE06. The search alone was at the k-point (½, ½, ½). A site is named by the metals about its O in the perfect film. A vacancy's site is the O's place that is left over when all O are matched to those by the least movement. The vacancy was relaxed at every O, and again with each near O halfway into it. Further starts came from a learned potential, which relaxed nine hard shakes at every O, and annealed the 16 lowest sites for 16 ps at up to 900 K. The neutral vacancy was relaxed at every O and about the lowest ionised forms, with metals drawn together, but had no anneal of its own, which may raise the level. A neutral form counts only if it keeps its electrons, though one that gives them to the conduction band may lie lower. A minimum or a hop wasn't kept if its atoms that move over 0.5 Å (16 or more, for a neutral form) form a chain across the cell, and so join their own images. A glass can relax for good when it's disturbed. So at low or limiting minima the defect was undone and the film relaxed, and any gain of over 0.05 eV was added back there, and at each minimum that is nearer to that film than to the first. That test can miss a gain, so a low site may still owe some of its depth to one. It can also find a gain that a form hadn't taken, which puts that form too high. A vacancy's O was put back in its own place and in other holes, 24 of them for the lowest sites. A minimum's chain across the cell was counted from the first film. But once the search had ended, up to two refused minima of charge +2 were tested further, if they lay over 0.05 eV under the lowest and had no chain as counted from a film that had relaxed for good. Each was kept if it stayed that low after more tests for a gain, and also after allowing for its change against plain vacancies in a cell four times as large. A gain that those tests found was also added back at any kept minimum that is nearer to its film than to every earlier one. The table's energies are r²SCAN single points at 540 eV on the search's structures. An O's lowest minimum may also be one that the search for hops came upon, and the low sites were searched hardest. The cell's lowest were relaxed again at 540 eV. A linear fit of ours, of the hybrids' energies to interatomic distances, then picked any further minima of charge +2 that a hybrid might put under the lowest, and up to three of those were converged too. One was passed over if it lay in another relaxed film, or if its own or a neighbour's undoing showed a gain in r²SCAN, or by that fit one of over half its depth in a hybrid. No value is the fit's. A formation energy has the Fermi level at the same method's conduction edge, with the atoms at rest, counts O from ½O₂ and H from ½H₂, and has Kumagai and Oba's correction for a charge's images, as the mean over the cell's converged structures at that charge. The level is the Fermi level at which the lowest forms that were found at the two charges tie, wherever they lie in the cell. It's counted from that edge, so one in the gap is negative. Lengths, charges and harmonic wavenumbers are r²SCAN's. In, Ga and Zn count as bonded to O within 2.65, 2.35 and 2.5 Å, and to H within 2.45, 2.2 and 2.25. A bond to O is broken or made if it passes that by 0.15 Å on both sides.", "film's_making": "The film is modelled by 7 cubic, periodic and stoichiometric cells of 156 atoms, with no surface and no hydrogen of their own. A learned potential cooled each from a melt, at 10 K/ps from 1,900 to 700 K, at no pressure. 1 more of this film's cells was dropped for beginning to crystallise. r²SCAN relaxed the cells to zero pressure, though a cube keeps a shear stress of about 1 GPa, and aged them: it put a vacancy (neutral, and +2) or a proton at each O, or a hydride beside each metal atom, relaxed, undid that and relaxed again, and kept any form that was over 0.04 eV lower with no O–O or metal–metal bond. A wider search can still find lower ones. A sputtered or ALD film isn't made so, and its structure may differ.", "known_errors": "In six cells of different compositions, r²SCAN's search for the ionised vacancy went on with more starts at every O, about 65% more hops and a longer anneal at 1,000 K, which lowered the lowest site in two, by 0.05 and 0.15 eV (2 and 10% of the long-range barrier). None of those cells was of lowered density. A minimum that is nearer to several relaxed films than to the first takes the greatest of their gains, which may be too much. At the search's own sites every method takes r²SCAN's gain, which the lowest has in about a third of the cells. Some of a site's depth in a hybrid may be a gain of the film's that r²SCAN lacks. The remaining tests were of defects at single sites in such films. Forms in five compositions were relaxed again in cells eight times as large, in r²SCAN at the lower cutoff and with no new search. Some bare vacancies then gave their electrons to the band, and fell by 0.4 to 1.5 eV (30% of r²SCAN's gap or more), so the small cell can hold forms that a film wouldn't. They were all three neutral ones whose filled level lay within 0.3 eV of the conduction edge, three of 13 from there to 0.7, and seven of nine at +1 within 0.6, but none of 13 deeper forms. With electrons kept at the defect, 39 levels moved by 0.05 eV (root mean square; 4% of that gap), and 81 formation energies by 0.06, but 20 others, in which more than five atoms move over 0.5 Å, by 0.18 (15%). At the same structures, 16 r²SCAN levels differed in VASP by 0.04 eV, and 40 formation energies by 0.07 (root mean squares; 3 and 5% of the gap). From each method's conduction edge, 29 levels lay on average 0.57 eV higher in r²SCAN than in the RPA with G₀W₀'s edge, and 0.40 higher in HSE06 (19 and 14% of G₀W₀'s gap). DD-PBE0's and HISS's differed from the RPA's by 2 and 5% of it (root mean squares), though their gaps are 17% wider.", "lab_check": "We found no measured thermodynamic level or formation energy of this defect in an amorphous film, so those and their trends with composition are unchecked. In crystalline ZnO, each method makes the vacancy deep, with no stable +1 charge, as is observed. Its filled level's depth there was 32% (1.0 eV) less than its absorption peak's energy in HSE06, which misses our bar of 0.8 eV, and 9 to 11% less in DD-PBE0 and HISS. With no bar set, 53 neutral vacancies' filled levels in amorphous InGaZnO₄ were compared with the mean optical depths of states in two sorts of transistor, which were put down to vacancies only by comparison with DFT. On average HSE06's were 17 and 31% too shallow, DD-PBE0's 36 and 13% too deep, and HISS's within 15%. HSE06's gap of amorphous InGaZnO₄ is 21% under measured ones, and DD-PBE0's and HISS's are 8 to 9% over.", "cell": {"name": "cell 1", "atoms": "In24 Zn48 O84", "side_Å": 12.46, "film's_density_g/cm³": 6.17, "defects_per_cm³": "5e+20"}, "table_in_r²SCAN": {"columns": "the O that was taken out and its metals; after a plain relaxation, the O whose place is vacant, the furthest move of an atom in Å and the energy; and the energy of the lowest minimum that was found with the first O's place vacant. Energies are in eV, over the table's lowest.", "rows": ["72 InZn3 72 0.8 3.09 2.70", "73 Zn4 73 0.8 1.16 1.16", "74 InZn3 74 0.5 1.68 1.29", "75 In2Zn2 75 0.6 2.12 1.59", "76 InZn3 96 1.6 1.91 1.95", "77 In3Zn 77 1.1 1.21 1.21", "78 InZn2 78 1.2 1.03 0.80", "79 InZn3 83 2.0 0.93 none", "80 In2Zn 80 0.8 1.90 1.74", "81 In2Zn2 81 1.0 1.82 1.78", "82 In2Zn3 90 2.4 0.95 none", "83 InZn2 83 1.4 0.69 0.69", "84 In3Zn 84 0.8 1.55 1.27", "85 InZn3 85 0.8 1.59 1.56", "86 In2Zn2 86 1.1 1.95 1.64", "87 InZn3 87 0.6 2.20 2.16", "88 InZn3 88 0.7 2.67 2.67", "89 InZn3 89 0.6 1.95 1.95", "90 In2Zn2 90 0.8 0.99 0.80", "91 In3Zn 91 0.5 0.80 0.27", "92 In2Zn2 92 0.7 1.44 1.43", "93 In2Zn2 93 1.1 2.34 2.31", "94 In3Zn 94 0.5 2.72 1.66", "95 In2Zn2 95 0.6 2.30 2.30", "96 InZn2 96 0.6 1.26 1.26", "97 Zn4 153 2.1 1.49 1.63", "98 In4 98 1.1 2.09 2.09", "99 InZn3 99 0.6 1.44 1.42", "100 InZn3 100 0.8 1.52 0.79", "101 InZn3 101 1.0 1.00 0.79", "102 In2Zn 102 0.6 2.00 2.00", "103 In2Zn2 145 1.5 1.11 1.29", "104 InZn3 104 1.3 0.74 0.74", "105 In2Zn 127 2.5 0.64 1.73", "106 InZn3 106 0.8 1.53 1.53", "107 InZn3 107 1.2 2.26 2.26", "108 In3Zn 108 0.6 1.84 1.84", "109 In3Zn 109 0.5 1.25 1.22", "110 InZn3 110 0.8 1.04 0.55", "111 In2Zn2 111 0.8 1.31 1.31", "112 InZn3 112 1.0 0.14 0.00", "113 Zn4 113 0.6 3.01 3.01", "114 InZn3 114 0.5 1.54 1.09", "115 InZn3 99 1.6 1.52 1.49", "116 Zn4 116 0.6 2.19 2.19", "117 InZn3 117 0.6 1.43 1.18", "118 In3Zn 101 1.7 0.97 2.19", "119 InZn3 119 0.7 1.89 1.07", "120 In3Zn 120 0.6 1.94 1.94", "121 In2Zn2 121 0.7 2.72 2.72", "122 In2Zn2 122 1.2 1.01 0.25", "123 InZn3 123 1.1 1.78 1.78", "124 InZn3 124 0.9 1.38 1.26", "125 In2Zn 125 0.7 1.44 1.35", "126 In2Zn2 100 1.6 1.46 2.30", "127 In2Zn2 127 0.5 0.64 0.46", "128 In2Zn2 128 0.6 2.29 1.87", "129 InZn3 84 1.6 1.49 1.12", "130 InZn3 83 1.6 1.50 none", "131 In2Zn3 131 0.5 1.72 1.61", "132 InZn2 132 1.3 2.00 1.88", "133 InZn3 133 0.8 0.59 0.54", "134 Zn4 134 1.2 1.99 1.79", "135 InZn3 135 1.0 1.81 1.58", "136 InZn3 136 0.6 1.47 1.47", "137 Zn4 137 1.4 1.86 1.86", "138 Zn4 138 1.0 2.44 2.44", "139 In3Zn 142 2.2 0.56 1.10", "140 In2Zn2 140 0.7 1.52 1.52", "141 In2Zn 141 0.9 0.97 0.89", "142 In3Zn2 142 0.7 0.56 0.55", "143 In2Zn2 143 0.7 1.56 1.47", "144 InZn3 144 0.8 2.42 2.42", "145 In2Zn2 145 0.7 0.78 0.50", "146 In3Zn 146 1.2 1.28 1.21", "147 In2Zn2 147 0.8 1.26 0.20", "148 InZn3 148 1.1 2.51 2.21", "149 In2Zn2 149 0.4 2.23 2.12", "150 InZn3 150 0.8 2.54 2.54", "151 In2Zn2 151 0.6 2.40 2.40", "152 InZn3 152 0.4 1.66 1.66", "153 In2Zn2 153 0.8 1.59 1.49", "154 In2Zn2 154 1.2 1.50 1.23", "155 InZn3 155 0.4 2.87 2.87"], "after_a_plain_relaxation": {"mean_eV": 1.62, "standard_deviation_eV": 0.63, "mean_by_metals_eV": {"InZn2": "1.25 at 4 sites", "In2Zn": "1.39 at 5 sites", "In3Zn": "1.41 at 10 sites", "In2Zn2": "1.65 at 22 sites", "InZn3": "1.69 at 32 sites", "Zn4": "2.02 at 7 sites"}}}, "cell's_gap_eV": {"r²SCAN": 0.96, "HSE06": 2.05, "DD-PBE0": 2.73, "HISS": 2.94, "HSE06, relaxed": 2.13}, "lowest_at_charge_+2": [{"site": "O 112 (InZn3)", "its_metals_in_the_perfect_film_(and_how_many_O_each_has)": "Zn at 1.97 Å (4 O), Zn at 1.99 Å (4 O), In at 2.05 Å (5 O), Zn at 2.12 Å (5 O)", "film's_change": {"furthest_move": "O by 1.03 Å", "move_over_0.5_Å": "5 O", "bonds_broken": "3 In–O and 5 Zn–O", "bonds_made": "3 In–O and 3 Zn–O"}, "atoms_within_3.5_Å_xyz": "In 0.12 -0.03 1.86; O -0.32 0.01 -1.86; Zn 1.41 -0.85 -1.06; O -1.59 -1.01 0.80; O 0.45 1.84 0.84; Zn 0.53 1.68 -1.15; O 1.64 -1.33 0.87; Zn -1.90 -0.75 -1.11; O 2.18 0.84 -1.82; Zn -1.30 2.66 1.46; O -1.66 1.11 2.66", "formation_energy_eV": {"r²SCAN": 1.33, "HSE06": 1.66, "DD-PBE0": 2.26, "HISS": 2.83, "HSE06, relaxed": 1.71}}, {"site": "O 112 (InZn3)", "its_metals_in_the_perfect_film_(and_how_many_O_each_has)": "Zn at 1.97 Å (4 O), Zn at 1.99 Å (4 O), In at 2.05 Å (5 O), Zn at 2.12 Å (5 O)", "film's_change": {"furthest_move": "O by 1.03 Å", "move_over_0.5_Å": "5 O", "bonds_broken": "3 In–O and 5 Zn–O", "bonds_made": "3 In–O and 2 Zn–O"}, "atoms_within_3.5_Å_xyz": "In 0.13 -0.05 1.85; O -0.31 -0.01 -1.88; Zn 1.41 -0.87 -1.07; O -1.57 -1.04 0.77; O 0.45 1.84 0.83; Zn 0.52 1.67 -1.16; O 1.64 -1.35 0.86; Zn -1.89 -0.76 -1.14; O 2.18 0.83 -1.80; O -1.65 1.08 2.62; Zn -1.30 2.64 1.46", "formation_energy_eV": {"r²SCAN": 1.35, "HSE06": 1.69, "DD-PBE0": 2.29, "HISS": 2.85, "HSE06, relaxed": 1.74}}, {"site": "O 147 (In2Zn2)", "its_metals_in_the_perfect_film_(and_how_many_O_each_has)": "Zn at 1.95 Å (4 O), Zn at 1.97 Å (4 O), In at 2.11 Å (5 O), In at 2.60 Å (6 O)", "film's_change": {"furthest_move": "O by 1.25 Å", "move_over_0.5_Å": "11 O, 5 Zn and 2 In", "bonds_broken": "4 In–O and 7 Zn–O", "bonds_made": "4 In–O and 6 Zn–O"}, "atoms_within_3.5_Å_xyz": "O 0.55 1.10 -1.09; Zn -0.25 -2.14 -0.24; O 1.62 -1.44 0.12; Zn 1.44 -0.79 1.88; In 2.54 0.35 -0.87; O -2.02 -1.75 0.53; In 0.08 0.15 -2.87; O -0.34 -1.85 -2.19; In -2.16 1.87 0.60; O -0.36 2.88 1.18; O -0.06 -1.66 2.84; In 0.14 3.18 -0.93; O 1.43 0.77 2.93", "formation_energy_eV": {"r²SCAN": 1.53, "HSE06": 1.67, "DD-PBE0": 2.28, "HISS": 2.61, "HSE06, relaxed": 1.68}, "notes": ["The fit picked this site."]}], "lowest_at_charge_0,_from_204_starts": [{"site": "O 141 (In2Zn)", "trapped_electrons": {"of_the_highest_filled_level": "In with 3 O has 28% (and gains 0.83 e), In with 5 O has 9% (and gains 0.25 e)", "closest_of_those_metals": "In–In at 3.02 Å, against 3.57 in the perfect film"}, "film's_change": {"furthest_move": "In by 0.67 Å", "move_over_0.5_Å": "1 In, 1 Zn and 1 O", "bonds_broken": "1 In–O", "bonds_made": "1 Zn–O"}, "atoms_within_3.5_Å_xyz": "In 1.48 0.58 -0.10; In 0.09 -2.09 -0.31; Zn -2.30 0.07 0.17; O -1.78 1.74 -0.58; Zn -0.21 1.03 2.40; O -1.95 -1.55 -0.83; O 1.56 0.07 2.19; O -1.95 0.19 2.19; O 2.10 -2.30 0.45; O -0.32 -2.51 1.95; O 0.15 2.83 1.61; O 2.10 2.58 -0.77", "formation_energy_eV": {"r²SCAN": 2.84, "HSE06": 2.63, "DD-PBE0": 2.65, "HISS": 3.09, "HSE06, relaxed": 2.63}}, {"site": "O 141 (In2Zn)", "trapped_electrons": {"of_the_highest_filled_level": "In with 3 O has 27% (and gains 0.80 e), In with 5 O has 10% (and gains 0.28 e)", "closest_of_those_metals": "In–In at 3.00 Å, against 3.57 in the perfect film"}, "film's_change": {"furthest_move": "In by 0.65 Å", "move_over_0.5_Å": "1 In, 1 O and 2 Zn", "bonds_broken": "1 In–O and 1 Zn–O", "bonds_made": "2 Zn–O"}, "atoms_within_3.5_Å_xyz": "In 1.51 0.57 -0.08; In 0.11 -2.07 -0.32; Zn -2.27 0.07 0.15; O -1.77 1.75 -0.60; Zn -0.19 1.03 2.40; O -1.95 -1.54 -0.85; O 1.58 0.08 2.19; O -1.92 0.18 2.17; O 2.12 -2.30 0.46; O -0.30 -2.54 1.96; O 0.13 2.84 1.60; O 2.07 2.57 -0.78", "formation_energy_eV": {"r²SCAN": 2.86, "HSE06": 2.66, "DD-PBE0": 2.68, "HISS": 3.11, "HSE06, relaxed": 2.65}}], "level_(+2/0)_from_the_conduction_edge_eV": {"r²SCAN": 0.75, "HSE06": 0.49, "DD-PBE0": 0.19, "HISS": 0.24, "HSE06, relaxed": 0.47}, "methods_agree_on_its_sign": true, "notes": ["In the search, the defect was undone at 42 minima of charge +2, and the film gained under 0.05 eV at each.", "At 540 eV, 1 of the search's low minima became the same structure as another, which is counted once.", "Of the minima that the fit picked, 2 were converged and kept."], "run_times": ["rough r²SCAN relaxations of a search, in our DFT code, 11 runs (155 atoms): 163 to 574 s each on 8 vCPUs (AMD EPYC).", "rough r²SCAN relaxations of a search, in our DFT code, 96 runs (155 to 156 atoms): 11 to 58 s each on one H200.", "relaxations with a learned potential, and not DFT, 2 runs (155 atoms): 56 to 62 s each on one shared H100.", "anneals by molecular dynamics, and relaxations with a learned potential, and not DFT, 2 runs (155 atoms): 304 to 322 s each on one shared H100.", "r²SCAN single points at the search's sites, with the search for lower states, in our DFT code, 6 runs (155 atoms): 49 to 101 s each on one H200.", "r²SCAN relaxation and single point, in our DFT code, 10 runs (155 to 156 atoms): 13 to 27 s each on one H200.", "single points in HSE06, DD-PBE0, HISS, with the search for lower states, in our DFT code, 22 runs (155 to 156 atoms): 34 to 81 s each on one H200.", "HSE06 relaxation and single point, in our DFT code, 10 runs (155 to 156 atoms): 18 to 29 s each on one H200.", "single points in r²SCAN, HSE06, DD-PBE0, HISS, with the search for lower states, in our DFT code (156 atoms): 101 s on one H200.", "single points in HSE06, with the search for lower states, in our DFT code (156 atoms): 31 s on one H200.", "the whole cell's rough r²SCAN force constants, by finite differences, in our DFT code, 19 runs (155 atoms): 111 to 158 s each on one H200.", "r²SCAN saddle search and single point, in our DFT code, 12 runs (155 atoms): 13 to 30 s each on one H200.", "HSE06 saddle search and single point, in our DFT code, 9 runs (155 atoms): 24 to 33 s each on one H200.", "the molecule O₂ in each method, in our DFT code (2 atoms): 65 s on one H200.", "r²SCAN saddle search and single point, in our DFT code (155 atoms): 322 s on 8 vCPUs (Intel Xeon).", "single points in HSE06, DD-PBE0, HISS, with the search for lower states, in our DFT code, 5 runs (155 atoms): 38 to 55 s each on one H100.", "HSE06 saddle search and single point, in our DFT code (155 atoms): 30 s on one H100.", "the whole cell's rough r²SCAN force constants, by finite differences, in our DFT code, 5 runs (155 atoms): 121 to 138 s each on one H100.", "r²SCAN relaxation and single point, in our DFT code, 4 runs (155 atoms): 150 to 182 s each on 8 vCPUs (AMD EPYC).", "HSE06 relaxation and single point, in our DFT code, 4 runs (155 atoms): 19 to 23 s each on one H100."]}